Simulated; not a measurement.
{"formula": "Co2VGa", "space_group": "I4/mmm", "property": "relaxed structure and ground state", "method": {"name": "AM05", "program": "VASP 6.6.1", "in_general": "The crystal is relaxed with density functional theory in VASP, a plane-wave PAW code, using AM05, a GGA functional, with spin. DFT starts from a learned potential's guess (PET-MAD or PET-OMat) where that lies near the starting structure, and from the starting structure too where the guess goes far. A few collinear magnetic orders are tried wherever a moment survives, and the relaxation keeps the starting symmetry unless such an order lowers it. All this is at 0 K, for perfectly ordered crystals, without zero-point energy, spin–orbit coupling, a Hubbard U or long-range dispersion forces. VASP gives the energies, forces and stresses, and our own optimiser moves the atoms and the cell, with the stress corrected for the finite cutoff."}, "structure": {"cell": {"a": 3.709, "c": 6.569}, "sites": [["Co", "4d", 0, 0.5, 0.25], ["V", "2a", 0, 0, 0], ["Ga", "2b", 0, 0, 0.5]], "relaxed_in": "AM05", "starting_structure": "a measured one from the Crystallography Open Database", "before_relaxation": {"space_group": "Fm-3m", "cell": {"a": 5.782}, "sites": [["Co", "8c", 0.25, 0.25, 0.25], ["V", "4a", 0, 0, 0], ["Ga", "4b", 0.5, 0.5, 0.5]]}}, "values": {"volume_Å3_per_atom": 11.3, "density_g_per_cm3": 8.77, "formation_energy_eV_per_atom": -0.35, "band_gap_eV": 0.0, "magnetic_order": "none"}, "measured": ["The calculation began from the structure of COD 1524871 (Dopovidi Akademii Nauk Ukrains'koi RSR, page 1329, 1962)."], "notes_on_the_results": {"notes": ["Relaxed Co₂VGa: space group I4/mmm, 4 atoms in the primitive cell, 11.30 Å³ per atom, 8.77 g/cm³", "The crystal began in space group Fm-3m with 4 atoms in the primitive cell, and lost some of that symmetry.", "Neighbours: Co has 4 V at 2.48 Å, 4 Ga at 2.48 Å and 4 Co at 2.62 Å [cuboctahedron]. V has 8 Co at 2.48 Å and 4 Ga at 2.62 Å [cuboctahedron]. Ga has 8 Co at 2.48 Å and 4 V at 2.62 Å [cuboctahedron]. The shortest V–V distance is 3.71 Å and Ga–Ga 3.71 Å.", "Formation energy: −0.350 eV per atom, from ferromagnetic hcp Co (space group P6_3/mmc), bcc V (space group Im-3m) and α-Ga (space group Cmce).", "Magnetism: no moments. This structure was reached by a start whose moments died as it relaxed, and no other start with spin was tried on it.", "This is the lowest state found from eight collinear starts. On the structure relaxed from parallel spins, rougher runs with fewer k-points give the states these energies in meV per Co, by the share of Co–Co pairs that are opposed: parallel (0.9 μB on Co), 0; 1/6 at 2.84 Å (0.8 μB on Co), +37; half at 2.84 Å (0.7 μB on Co), +52; 2/3 at 2.84 Å (0.7 μB on Co), +54. With each relaxed and with the full k-points, this state lies 23 meV per Co below parallel spins. Parallel spins relaxed to another structure, so that difference includes the change of structure. The list leaves out further states, from +58 up.", "Band gap (AM05): none, so it is a metal. The density of states at the Fermi level, averaged over about 0.1 eV, is 0.75 per eV per atom."]}, "run_times": {"this_calculation": ["VASP, AM05 single point, 11 runs: from 15 s (4 atoms, 8×8×8 k-mesh, light settings) to 2.1 min (8 atoms, 486 k-points) on 16 vCPUs, summing to 11 min.", "VASP, AM05 single point (16 atoms, 128 k-points, spin-polarised, light settings): 1.9 min on 32 vCPUs (AMD EPYC).", "The learned potential PET-OMat, finite-difference Hessian to precondition DFT's relaxation, 7 runs: from 9 s to 14 s (both of those: 4 atoms) on 4 vCPUs (AMD EPYC), summing to 78 s.", "VASP, AM05 relaxation, 7 runs: from 42 s (4 atoms, 432 k-points, 3 steps) to 13 min (8 atoms, 216 k-points, spin-polarised, 11 steps) on 16 vCPUs, summing to 35 min.", "VASP, AM05 single point with band energies (4 atoms, 972 k-points, bands at 210 k-points): 62 s on 16 vCPUs (AMD EPYC).", "Together these used 14 vCPU-hours."]}}